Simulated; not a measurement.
{"formula": "Ag8ZnAl4", "space_group": "C2/m", "property": "electric field gradients and quadrupole couplings", "method": {"name": "r²SCAN", "program": "dft", "known_error": "In our tests on 74 crystals, 83 quadrupole couplings of various elements lay typically 10% from the measured ones, and within 25% four times in five, though small ones can be far off."}, "notes": ["The gradients are for atoms at rest. Vzz is the tensor's principal value of largest size. A coupling is the size of eQVzz/h, for the isotope's tabulated quadrupole moment Q (Stone, IAEA, INDC(NDS)-0833, 2021). A site's number counts its element's sites in the structure's order."], "caution": "Some of these results are doubtful; see the notes after them.", "structure": {"cell": {"a": 9.034, "b": 3.993, "c": 11.753, "beta": 93.45}, "sites": [["Ag", "4i", 0.0659, 0, 0.7742], ["Ag", "4i", 0.2411, 0, 0.3119], ["Ag", "4i", 0.3113, 0, 0.0738], ["Ag", "4i", 0.4502, 0, 0.6109], ["Zn", "2a", 0, 0, 0], ["Al", "4i", 0.1497, 0, 0.542], ["Al", "4i", 0.3794, 0, 0.8445]], "relaxed_in": "r²SCAN", "starting_structure": "a calculated one from the Alexandria database"}, "values": {"sites": {"Ag1": {"Vzz_1e21_V_per_m2": 0.82, "asymmetry": 0.46}, "Ag2": {"Vzz_1e21_V_per_m2": -1.89, "asymmetry": 0.17}, "Ag3": {"Vzz_1e21_V_per_m2": 2.27, "asymmetry": 0.75}, "Ag4": {"Vzz_1e21_V_per_m2": -1.16, "asymmetry": 0.34}, "Zn": {"Vzz_1e21_V_per_m2": -1.26, "asymmetry": 0.54, "isotope": "67Zn", "quadrupole_coupling_size_MHz": 3.71, "highest_NQR_line_MHz": 1.06}, "Al1": {"Vzz_1e21_V_per_m2": -0.53, "asymmetry": 0.82, "Vzz_axis": "at 47° to its shortest bond (to Ag)", "isotope": "27Al", "quadrupole_coupling_size_MHz": 1.86, "highest_NQR_line_MHz": 0.508}, "Al2": {"Vzz_1e21_V_per_m2": 0.35, "asymmetry": 0.67, "Vzz_axis": "at 69° to its shortest bond (to Ag)", "isotope": "27Al", "quadrupole_coupling_size_MHz": 1.24, "highest_NQR_line_MHz": 0.345}}}, "ground_state": {"method": "r²SCAN", "program": "dft", "energy_above_hull_meV_per_atom": 29, "magnetic_order": "none"}, "notes_on_the_results": {"notes": ["At Al1, a coarser mesh of k-points changes the gradient by 5%.", "At Al2, a coarser mesh of k-points changes the gradient by 8%.", "By Löwdin's projections, Al1's p orbital along the axis of Vzz holds 0.92 electrons, and the two across it 0.87 each on average; Al2's p orbital along the axis of Vzz holds 0.96 electrons, and the two across it 0.96 each on average. These counts move charge from anions to cations, so they compare only between sites with like neighbours, and to about 0.03 electron. In our tests an imbalance of under 0.2 electron followed the gradient poorly.", "At Ag1, Ag2, Ag3, Ag4 and Zn, a coarser mesh of k-points may change the gradient by up to a quarter, or by 0.04 × 10²¹ V/m² where it is small.", "Where the asymmetry is near 1, Vzz's sign and axis say little."]}, "run_times": {"this_property": ["r²SCAN single point with electric field gradients, 2 runs (13 atoms): 15 s (480 k-points) and 23 s (882 k-points) on 16 vCPUs (AMD EPYC).", "r²SCAN single point (13 atoms, 432 k-points): 19 s on 16 vCPUs (AMD EPYC).", "Together these used 15 vCPU-minutes."]}}